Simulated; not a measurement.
{"film": "amorphous In–Ga oxide (In:Ga = 3:1)", "defect": "one added H", "method": "Plane-wave PAW DFT in VASP 6.6.1, with the potentials In_d, Ga_d_GW, Zn, O and H, at 450 eV, in a periodic amorphous cell of about 72 metal atoms, made self-consistent at the one k-point (¼, ¼, ¼). Each run begins with a rough one in PBEsol, which in a charged cell gives a BRMIX warning, as it starts from neutral atoms. Every run is a single point at a structure that r²SCAN relaxed in our DFT code, in a cell that a learned potential had quenched. A defect's structure is a minimum from a search about one site. It needn't be the lowest there, nor its charge the stable one. The cell has one defect for about 100 O, and a uniform background cancels any charge. Its O are matched to the perfect film's by the least movement, which also names any vacant site, and a distance from the defect is from the nearest of that site and its H. The O K edge is the absorption of X-rays by one O's 1s electron, in the dipole approximation, as the mean of three polarisations. The cell is made self-consistent, without spin, with a whole 1s electron or half of one taken from that O and from the cell, in the meta-GGA r²SCAN or LAK. With that density held, the empty levels are found at four special k-points. A line's energy is its level, plus the cost in total energy of the whole hole in the same functional, plus one constant for each method, which puts crystalline ZnO's highest peak at 537.6 eV, the median of seven published spectra, which span 1.1 eV. Lines are Gaussians, 1 eV wide at half height, and there are no vibrations or excitations of a second electron. Everything is for 528 to 548 eV. The edge is where the cross-section first reaches 0.25 Mb, the mean energy is weighted by it, and a peak is a maximum that stands out by 3% of the highest. An initial-state shift is the depth of r²SCAN's 1s level with no hole, less the mean in the perfect cell. For that, the levels of the half of the atoms that lie furthest from the defect are aligned with the perfect cell's. The O is the hydroxyl's, or at a vacancy the one within 4 Å whose level the vacancy changes most, up or down. It's compared with the O at the same site of the perfect film. A film's spectrum would be the mean over all its O. The initial-state shifts aren't corrected for the charged defect's periodic images or background. In, Ga and Zn count as bonded to O within 2.65, 2.35 and 2.5 Å, and to H within 2.45, 2.2 and 2.25, and H to O within 1.3.", "film's_making": "The film is modelled by 8 cubic, periodic and stoichiometric cells of 180 atoms, with no surface and no hydrogen of their own. A learned potential cooled each from a melt, at 10 K/ps from 1,900 to 700 K, at no pressure. r²SCAN relaxed the cells to zero pressure, though a cube keeps a shear stress of about 1 GPa, and aged them: it put a vacancy (neutral, and +2) or a proton at each O, or a hydride beside each metal atom, relaxed, undid that and relaxed again, and kept any form that was over 0.04 eV lower with no O–O or metal–metal bond. A wider search can still find lower ones. A sputtered or ALD film isn't made so, and its structure may differ.", "known_errors": "At three sites in r²SCAN with a whole hole, a 3×3×3 mesh in place of the four k-points changed the cross-section by 1% on average, and moved the edge and peaks by at most 0.1 eV, though a faint peak can come or go. No larger cell was tried, and no second code has repeated a spectrum.", "lab_check": "Six measured peaks of crystalline β-Ga₂O₃, In₂O₃ and Mg(OH)₂ were compared with our nearest ones. On the scale that we had fixed beforehand, from the highest peaks of ZnO and MgO, r²SCAN's with a whole hole were 1.0 eV off on average, or 30% of the peaks' spacing, which misses our bar of 15%. That matched different peaks of MgO, so after seeing the spectra we set the scale here on ZnO alone. On it the miss is 0.5 eV (15%) with a whole hole in either functional, which is no fresh test. Half a hole does as well on the oxides, but gives no separate first peak in the hydroxide. The heights weren't checked, and we found no measured spectrum of a film like these or of a defect.", "series": "O K edges: added H atoms in amorphous In–Ga oxide (In:Ga = 3:1)", "cell": {"name": "cell 8, site 134", "atoms_with_no_defect": "In54 Ga18 O108", "side_Å": 13.25, "film's_density_g/cm³": 6.51}, "charge": "+1", "hydrogen_is": "a hydroxyl", "atoms_within_4_Å_of_the_defect_or_described_below,_by_their_numbers_in_this_cell,_xyz_in_Å": "H 180: 0.00 0.00 0.00; O 75: 0.69 0.68 -0.07; O 149: 0.34 -1.72 1.05; O 153: -0.44 -1.39 -1.87; In 7: 2.15 -0.69 0.87; In 40: -0.21 2.44 0.86; Ga 69: -2.12 -0.68 -1.67; In 1: 1.33 -0.35 -2.48; O 134: -2.71 -0.94 0.03; O 171: 2.20 -1.71 -1.10; In 52: -1.23 -1.51 2.34; O 119: -2.25 2.02 0.46; In 38: 0.23 -3.04 -0.51; O 155: -0.99 0.41 2.99; O 150: 0.04 3.22 -1.15; O 72: -2.48 0.88 -2.52; O 73: 1.00 2.37 2.59; O 88: 3.52 1.02 0.65; O 90: 0.42 1.27 -3.50; In 12: -1.12 2.46 -2.63; O 117: 2.22 -0.36 3.11; O 129: 2.98 1.00 -2.35", "about_this_form": ["The film doesn't go back once this defect is undone, so its changes include a lasting rearrangement."], "O": "atom 75", "is": "a hydroxyl's O", "neighbours_(and_how_many_O_each_metal_has)": "In at 2.19 Å (5 O), In at 2.21 Å (6 O); H at 0.972 Å", "from_the_defect_Å": 0.97, "in_the_perfect_film": "In at 2.04 Å (5 O), In at 2.12 Å (6 O), In at 2.21 Å (6 O)", "moved_from_there_Å": 0.38, "initial-state_shift_in_r²SCAN_eV": 0.63, "of_which_the_change_from_the_perfect_film_eV": 1.18, "absorption_in_the_perfect_film": {"cross-section_in_Mb_at_every_0.5_eV_from_528_eV": {"r²SCAN, whole hole": "0.00 0.00 0.00 0.01 0.04 0.12 0.25 0.40 0.55 0.70 0.74 0.69 0.67 0.64 0.59 0.62 0.67 0.70 0.79 0.91 0.85 0.73 0.65 0.62 0.59 0.47 0.37 0.31 0.28 0.29 0.31 0.32 0.33 0.35 0.39 0.42 0.40 0.36 0.36 0.36 0.33", "r²SCAN, half a hole": "0.00 0.00 0.01 0.03 0.09 0.18 0.28 0.39 0.56 0.73 0.76 0.72 0.72 0.68 0.67 0.70 0.70 0.69 0.89 1.12 1.12 0.96 0.83 0.82 0.78 0.64 0.49 0.39 0.36 0.37 0.37 0.37 0.38 0.42 0.47 0.47 0.43 0.41 0.42 0.39 0.34", "LAK, whole hole": "0.00 0.00 0.00 0.01 0.05 0.13 0.26 0.39 0.54 0.68 0.73 0.69 0.69 0.66 0.58 0.60 0.64 0.66 0.75 0.86 0.79 0.70 0.63 0.60 0.58 0.49 0.38 0.32 0.29 0.28 0.30 0.32 0.33 0.35 0.39 0.41 0.38 0.35 0.35 0.35 0.32"}, "peaks_in_eV_(and_Mb)": {"r²SCAN, whole hole": "532.9 (0.74), 537.5 (0.91), 545.5 (0.42)", "r²SCAN, half a hole": "532.8 (0.77), 537.7 (1.15), 545.2 (0.48)", "LAK, whole hole": "532.9 (0.73), 537.5 (0.86), 545.4 (0.41)"}, "edge_eV": {"r²SCAN, whole hole": 531.0, "r²SCAN, half a hole": 530.85, "LAK, whole hole": 530.98}, "mean_energy_eV": {"r²SCAN, whole hole": 538.32, "r²SCAN, half a hole": 538.45, "LAK, whole hole": 538.3}}, "absorption_with_the_defect": {"cross-section_in_Mb_at_every_0.5_eV_from_528_eV": {"r²SCAN, whole hole": "0.00 0.00 0.00 0.00 0.00 0.00 0.00 0.01 0.03 0.10 0.22 0.40 0.63 0.91 1.23 1.38 1.04 0.65 0.70 0.91 1.01 1.01 0.87 0.83 0.75 0.58 0.51 0.46 0.43 0.42 0.39 0.36 0.35 0.34 0.34 0.36 0.37 0.37 0.37 0.39 0.42", "r²SCAN, half a hole": "0.00 0.00 0.00 0.00 0.00 0.00 0.01 0.03 0.06 0.13 0.22 0.34 0.51 0.67 0.79 0.88 0.83 0.74 0.83 0.98 1.12 1.08 1.03 1.17 1.08 0.88 0.74 0.65 0.63 0.60 0.53 0.48 0.44 0.41 0.41 0.44 0.43 0.41 0.42 0.45 0.48", "LAK, whole hole": "0.00 0.00 0.00 0.00 0.00 0.00 0.00 0.01 0.03 0.08 0.20 0.37 0.61 0.95 1.30 1.44 1.08 0.65 0.62 0.84 0.96 0.98 0.85 0.78 0.73 0.57 0.50 0.46 0.43 0.42 0.41 0.38 0.35 0.35 0.33 0.34 0.36 0.36 0.36 0.38 0.42"}, "peaks_in_eV_(and_Mb)": {"r²SCAN, whole hole": "535.4 (1.39), 538.2 (1.03)", "r²SCAN, half a hole": "535.6 (0.89), 538.1 (1.13), 539.6 (1.18)", "LAK, whole hole": "535.4 (1.45), 538.3 (0.99)"}, "edge_eV": {"r²SCAN, whole hole": 533.1, "r²SCAN, half a hole": 533.16, "LAK, whole hole": 533.17}, "mean_energy_eV": {"r²SCAN, whole hole": 539.07, "r²SCAN, half a hole": 539.67, "LAK, whole hole": 539.06}}, "change_from_the_perfect_film_eV": {"edge": {"r²SCAN, whole hole": 2.1, "r²SCAN, half a hole": 2.31, "LAK, whole hole": 2.19}, "mean energy": {"r²SCAN, whole hole": 0.75, "r²SCAN, half a hole": 1.22, "LAK, whole hole": 0.76}}, "run_times": ["r²SCAN ground state, with core levels and field gradients, in VASP, 2 runs (180 to 181 atoms): 496 to 854 s each on 16 vCPUs (AMD EPYC).", "r²SCAN single point with a core hole, and its absorption at that density, in VASP, 2 runs (180 to 181 atoms): 2,838 to 2,997 s each on 16 vCPUs (AMD EPYC).", "r²SCAN single point with half a core hole, and its absorption at that density, in VASP, 2 runs (180 to 181 atoms): 2,531 to 2,720 s each on 16 vCPUs (AMD EPYC, Intel Xeon).", "LAK single point with a core hole, and its absorption at that density, in VASP, 2 runs (180 to 181 atoms): 2,320 to 2,388 s each on 16 vCPUs (Intel Xeon).", "LAK ground state, with core levels and field gradients, in VASP, 2 runs (180 to 181 atoms): 901 to 1,112 s each on 16 vCPUs (AMD EPYC)."]}